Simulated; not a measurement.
{"formula": "KLiTiF6", "space_group": "P312", "property": "lattice thermal conductivity", "of": {"temperature_K": 600}, "method": {"name": "the phonons' Boltzmann equation with three-phonon, four-phonon and isotope scattering, and wave-like tunnelling between branches, on forces from r²SCAN", "program": "The DFT code, phono3py 4.13 and FourPhonon 1.3, with our own scripts for the force constants", "known_error": "In our tests near 300 K, some in PBEsol, crystals that were too anharmonic for this method or had imaginary modes came out at 0.3 to 4 times the measured value."}, "notes": ["The crystal is taken as perfectly ordered, and any mixing of its elements on one kind of site, as in a solid solution, would usually lower the conductivity, and greatly if their masses differ widely.", "Wavevectors q are in the reciprocal axes of the conventional cell.", "The remaining notes are on the crystal's structure and ground state.", "The gap of a halide in r²SCAN is typically 25 to 35% too narrow, by our tests."], "caution": "Some of these results are doubtful; see the notes after them.", "structure": {"cell": {"a": 5.189, "c": 5.694}, "sites": [["K", "1a", 0, 0, 0], ["Li", "1d", "1/3", "2/3", 0.5], ["Ti", "1f", "2/3", "1/3", 0.5], ["F", "6l", 0.3892, 0.0207, 0.3122]], "relaxed_in": "r²SCAN", "starting_structure": "a calculated one from the Alexandria database"}, "values": {"conductivity_W_per_m_K": null}, "ground_state": {"method": "r²SCAN", "program": "dft", "energy_above_hull_meV_per_atom": 8, "magnetic_order": "none"}, "notes_on_the_results": {"notes": ["The conductivity isn't settled, since at 600 K the calculated widths of its phonons are on average 25.7% of their frequencies, counting none as over 100%, and we trust this perturbation theory only up to 8%. Without four-phonon scattering, whose calculated rates are unsure once they are so high, the mean width would be 15.1%. The fitted force constants give no imaginary phonon.", "The solution itself came to 0.90 W/(m K), as a mean over directions. That and the figures below may be far off, and count as no values. In our tests, crystals that were too anharmonic mostly came out at 0.4 to 0.9 times their measured conductivities, but CuI at 4 times. The force constants were fitted to the forces in 158 randomly displaced supercells, with Born charges found by perturbation theory with r²SCAN.", "By direction, the solution came to 0.99 W/(m K) in the plane of a and b, and 0.73 along c.", "The heat capacity is 2.67 MJ/(m³ K). In displacements as large as classical thermal motion's, the cubic forces are 30% of the harmonic ones. The strongest bonds set that figure, which says little of a loosely held atom. Over all the modes, most of which carry little heat, the phonons' widths are on average 25.7% of their frequencies, and would be 15.1% without four-phonon scattering. Four-phonon collisions make 37% of the scattering of those that carry the heat.", "Half of the heat is carried by phonons below 48 cm⁻¹, and nine tenths below 483, in a spectrum that reaches 705 and whose widest gap runs from 407 to 463. Half is carried by free paths of over 1.8 nm, in modes that hold 1.2% of the heat capacity. Half is carried by phonons that are faster than 2.2 km/s, and half by those that live longer than 0.84 ps. These medians follow whichever modes still carry the heat, so more scattering can raise them.", "By frequency, in steps of 100 cm⁻¹ from zero, the shares of the heat are 77, 9, 2, 1, 1, 3 and 6%. By branch, counted from the lowest at each wavevector, the first 6 carry 21, 27, 25, 3, 2 and 3%, and the other 21 together 19%.", "These are the 8 modes with the largest shares of the heat on this mesh of 1,089 wavevectors, each with its number of equivalent wavevectors, its frequency, speed and lifetime, and their joint share: branch 3 at q = (1/11, 0, 0), ×6, 32 cm⁻¹, 4.7 km/s, 4.0 ps, 7.6%; branch 1 at q = (1/11, 0, 1/9), ×12, 21 cm⁻¹, 2.5 km/s, 4.3 ps, 4.2%; branch 3 at q = (1/11, 0, 1/9), ×12, 41 cm⁻¹, 4.2 km/s, 1.4 ps, 3.8%; branch 2 at q = (1/11, 0, 1/9), ×12, 23 cm⁻¹, 2.9 km/s, 2.8 ps, 3.6%; branch 2 at q = (1/11, 0, 0), ×6, 21 cm⁻¹, 3.0 km/s, 3.6 ps, 2.9%; branch 3 at q = (0, 0, 1/9), ×2, 25 cm⁻¹, 3.6 km/s, 5.6 ps, 2.4%; branch 1 at q = (1/11, 0, 0), ×6, 13 cm⁻¹, 1.7 km/s, 7.7 ps, 2.0%; branch 2 at q = (1/11, 1/11, 0), ×6, 30 cm⁻¹, 2.7 km/s, 3.3 ps, 1.7%. The modes nearest Γ also stand for the longer waves that the mesh misses, so their shares, and those of the lowest frequencies, depend on the mesh. The four-phonon rates are sampled at random, so the lifetime and share of a mode that is scattered mostly that way can be far off.", "It would be 27% higher without four-phonon scattering, the same with one isotope of each element, and the same by relaxation times. Tunnelling between modes gives 62% of it, or 0.56 W/(m K), which is left out of the shares of the heat above. Our own correction for the longest sound waves, which phono3py's mesh samples poorly, gives 5% of the conductivity. In grains of 100 nm, whose walls scatter every phonon, it is 0.89 W/(m K), or 99% as much. That includes 0.56 W/(m K) of tunnelling, which was calculated again with the walls' scattering added to the modes' widths. Of the heat in those grains, tunnelling aside, half is carried below 51 cm⁻¹ and nine tenths below 499, and the lowest three branches carry 72%. With tunnelling, the conductivity within such a grain is 0.97 W/(m K) along a, 0.97 along b and 0.72 along c. Tunnelling isn't calculated again for the mean values without four-phonon scattering and with one isotope of each element, but is held at 0.56 W/(m K).", "By the fitted force constants, the lowest optical mode at Γ is 88 cm⁻¹, with 68% of its kinetic energy on F and 31% on K; and the lowest mode of the waves that double the cell, at L, is 35 cm⁻¹, moving the atoms mostly perpendicular to c, with 62% of its kinetic energy on F, 21% on K and 15% on Ti. Under 40 cm⁻¹ the fit can be off by tens of cm⁻¹, and can hide a weak instability. A mode can be low because its atoms are heavy, so these shares needn't show which atom is held most loosely.", "At 600 K its phonons are strongly damped. Heat then also shifts their frequencies, which is left out, and can change the value by a third or more.", "A separate calculation of its harmonic spectrum, by frozen waves, found no imaginary mode at its own wavevectors."]}, "run_times": {"this_property": ["Drawing of randomly displaced supercells: 2 s on 4 vCPUs (AMD EPYC).", "r²SCAN single point, 158 runs: from 6 s (27 atoms, 12 k-points) to 39 s (45 atoms, 9 k-points) on 4 vCPUs, summing to 55 min.", "r²SCAN single point, 4 runs (45 atoms, 12 k-points): 9 to 23 s each on 16 vCPUs (Intel Xeon), summing to 57 s.", "r²SCAN DFPT permittivity and Born charges with their ground state (9 atoms, 81 k-points, further k-points of its own for the field's response): 16 s on 4 vCPUs (Intel Xeon).", "phono3py and FourPhonon, phonon Boltzmann transport with three-phonon scattering and randomly sampled four-phonon processes, after a fit of force constants to given forces (9 atoms, 1,089 three-phonon q-points): 4.3 min on 16 vCPUs (Intel Xeon).", "Together these used 5.1 vCPU-hours."]}}